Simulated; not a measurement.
{"formula": "Y2CoRhAl4", "space_group": "Amm2", "property": "relaxed structure and formation energy", "method": {"name": "r²SCAN", "program": "dft", "known_error": "On alloys and other crystals with few anions or none in our tests, it missed measured formation enthalpies by 0.05 eV per atom and volumes by 1.5% on average. Its competing phases and elements may have used any of our builds. Put on one zero, their energies agreed within 0.13 meV per atom in nine of ten, but about one magnetic run in fifty ended in another state."}, "notes": ["A learned potential took the relaxation's first steps, and DFT finished it. No distortion of lower symmetry was looked for, except any that an order of spins or orbitals brings, so the crystal may be unstable against one.", "The hull is built from a list of measured and predicted phases of these elements, in the same method. Most of those were relaxed by a learned potential and then loosely by DFT, which in a few left the potential's cell as it was.", "In our tests the cohesive energies of 22 transition metals missed by 0.4 eV per atom on average, and a compound carries its elements' errors in proportion.", "The states at the Fermi level are averaged over about 0.1 eV.", "A label such as Y1 counts that element's sites, in the structure's order.", "Our list of phases has no other structure of this formula, so none was compared.", "r²SCAN puts the magnetic metals Cr, Fe and Co too low in energy beside many of their compounds, so one that has been made can seem unstable, most of all where that element is among its competing phases. In our tests, the formation energies of CoSb, Co₂P, Zr₂Co, HfCo₂, FeGe, FeSi and Cr₃Si lay about 0.1 to 0.2 eV per atom above measured ones, but those of Pt's alloys with Cr or Fe (CrPt₃, FePt, FePt₃ and Fe₃Pt) lay about as far below."], "structure": {"cell": {"a": 7.064, "b": 4.085, "c": 10.127}, "sites": [["Y", "2a", 0, 0, 0], ["Y", "2b", 0.5, 0, 0.1204], ["Co", "2a", 0, 0, 0.2739], ["Rh", "2b", 0.5, 0, 0.8442], ["Al", "4c", 0.186, 0, 0.7197], ["Al", "4c", 0.2966, 0, 0.3963]], "relaxed_in": "r²SCAN", "before_relaxation": {"source": "a calculated one from the Open Quantum Materials Database", "space_group": "Amm2", "cell": {"a": 7.096, "b": 4.1, "c": 10.146}, "sites": [["Y", "2a", 0, 0, 0], ["Y", "2b", 0.5, 0, 0.1205], ["Co", "2a", 0, 0, 0.2762], ["Rh", "2b", 0.5, 0, 0.8433], ["Al", "4c", 0.1863, 0, 0.7182], ["Al", "4c", 0.2967, 0, 0.3997]]}}, "values": {"formation_energy_eV_per_atom": -0.687, "energy_above_hull_meV_per_atom": 33, "cohesive_energy_eV_per_atom": 4.78, "band_gap_eV": 0.0, "states_at_fermi_level_per_eV_per_atom": 0.64, "unenhanced_sommerfeld_coefficient_mJ_per_K2_per_mol_of_atoms": 1.51, "density_g_per_cm3": 5.09, "volume_Å3_per_atom": 18.26, "magnetic_order": "none", "dimensions_of_bonding": 3, "is_polar": true, "nearest_neighbours_Å": {"Co–Al": 2.43, "Rh–Al": 2.55, "Y–Co": 2.77, "Y–Rh": 2.8}, "neighbours": {"Y1": "3 Co (1 at 2.77 and 2 at 3.07 Å) and 10 Al (4 at 3.11, 2 at 3.13 and 4 at 3.29 Å)", "Y2": "3 Rh (1 at 2.80 and 2 at 3.05 Å) and 10 Al (2 at 3.14, 4 at 3.18 and 4 at 3.37 Å)", "Co": "6 Al (2 at 2.43 and 4 at 2.49 Å) and 3 Y (1 at 2.77 and 2 at 3.07 Å)", "Rh": "6 Al at 2.55 Å and 3 Y (1 at 2.80 and 2 at 3.05 Å)", "Al1": "2 Co at 2.49 Å, 1 Rh at 2.55 Å, 3 Al (1 at 2.63 and 2 at 2.82 Å) and 5 Y (1 at 3.13, 2 at 3.18 and 2 at 3.29 Å)", "Al2": "1 Co at 2.43 Å, 2 Rh at 2.55 Å, 3 Al (2 at 2.82 and 1 at 2.87 Å) and 5 Y (2 at 3.11, 1 at 3.14 and 2 at 3.37 Å) [1 more Al at 3.37 Å]"}, "shortest_distances_of_other_pairs_Å": {"Y–Y": 3.74}, "lowest_mixture_of_other_formulas": [{"formula": "Y2RhAl3", "space_group": "P6_3/mmc", "share_of_atoms": 0.75, "formation_energy_eV_per_atom": -0.781, "structure_is_from": "Alexandria"}, {"formula": "CoAl", "space_group": "Pm-3m", "share_of_atoms": 0.25, "formation_energy_eV_per_atom": -0.537, "structure_is_from": "the Materials Project"}], "energy_above_that_mixture_meV_per_atom": 33}, "notes_on_the_results": {"notes": ["The formation energy is relative to hcp Y (ferromagnetic in r²SCAN, unlike the real metal; the moments lower that metal by about 40 meV per Y atom), ferromagnetic fcc Co (lower in r²SCAN than its usual form), fcc Rh and fcc Al.", "No lower state came from starting with parallel or opposed spins."]}, "run_times": {"relaxation_and_ground_state": ["The learned potential PET-OMat, first guess at the structure, which DFT may not use (8 atoms): 8 s on 4 vCPUs (Intel Xeon).", "r²SCAN single point, 8 runs (8 atoms): from 10 s (240 k-points, light settings) to 25 s (600 k-points) on 4 vCPUs (AMD EPYC), summing to 2.3 min.", "r²SCAN single point, 4 runs (16 atoms, spin-polarised, light settings): from 19 s (120 k-points) to 30 s (150 k-points) on 16 vCPUs (AMD EPYC), summing to 96 s.", "r²SCAN relaxation, 2 runs (8 atoms): 12 s (300 k-points, 6 steps) and 15 s (600 k-points, 4 steps) on 16 vCPUs (AMD EPYC).", "r²SCAN single point with band energies (8 atoms, 288 k-points, bands at 286 k-points): 11 s on 16 vCPUs (AMD EPYC).", "Together these used 46 vCPU-minutes."]}}